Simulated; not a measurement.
{"formula": "Ba2RuO4", "space_group": "I4/mmm", "property": "Bader charges", "method": {"name": "r²SCAN, with Bader's analysis of the density", "program": "our DFT code", "known_error": "In our tests on over 100 crystals, our DFT code's and VASP's mean charges of an element differed by 0.01 e in the median, and by about 0.3 e at most, in perchlorates, where our DFT code's match a calculation with all the electrons."}, "notes": ["Sites are numbered by element in the order of the structure's list, and are given only where an element's atoms differ by 0.05 e or more.", "A Bader charge is not an oxidation state: in a salt it's usually smaller, and in an alloy it also counts how the atoms share the space.", "Our own script averages the atoms' charges, and gives any maximum of the density on a bond between two like atoms of a non-metal or metalloid to those atoms.", "Electrons between the atoms, as in an electride, count as an atom's unless the density has a maximum there.", "The remaining notes are on the crystal's structure and ground state.", "Without a U, r²SCAN can turn an insulating oxide or halide with moments into a metal.", "r²SCAN can give a metal moments that are too large, or that the real one lacks, and can choose the wrong order."], "caution": "The crystal's structure or ground state is in some doubt; see the notes after the results.", "structure": {"cell": {"a": 4.002, "c": 13.385}, "sites": [["Ba", "4e", 0, 0, 0.3549], ["Ru", "2a", 0, 0, 0], ["O", "4c", 0, 0.5, 0], ["O", "4e", 0, 0, 0.1531]], "relaxed_in": "r²SCAN", "starting_structure": "a calculated one from the Materials Project"}, "values": {"mean_charges_e": {"Ba": 1.55, "Ru": 1.79, "O": -1.22}, "charges_of_unlike_sites_e": {"O1": -1.15, "O2": -1.29}, "mean_basin_volumes_Å3": {"Ba": 22.6, "Ru": 10.5, "O": 12.8}}, "ground_state": {"method": "r²SCAN", "program": "our DFT code", "energy_above_hull_meV_per_atom": 0, "magnetic_order": "ferromagnetic", "kind_of_order_is_decided_in_this_method": false}, "notes_on_the_results": {"notes": ["The remaining notes are on the crystal's structure and ground state.", "The magnetic order is undecided, since the lowest states are too close to rank with confidence.", "The ground state leaves out spin–orbit coupling, which is strong on Ru, and can change or remove the moments, and with them the order and any gap."]}, "run_times": {"this_property": ["Our DFT code, r²SCAN single point with Bader charges (7 atoms, 1,600 k-points, spin-polarised): 26 s on 16 vCPUs (AMD EPYC)."]}}